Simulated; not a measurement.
{"formula": "Na2AmO2(BO3)", "space_group": "Cmcm", "property": "band gap", "method": {"name": "HSE06, without phonons or spin–orbit coupling", "program": "our DFT code", "known_error": "We have no test on such magnets, and in our tests on four magnetic dioxides of actinides HSE06 missed the measured gap by 0.3 eV on average."}, "notes": ["Whether the gap is direct is judged in the zone of the magnetic cell, which is twice as large as the crystal's primitive cell and folds its bands.", "With americium this gap may depend on the code: in our one test, of its diiodide, VASP's was 0.4 eV narrower than our DFT code's.", "Spin–orbit coupling, which is left out, splits a partly filled f shell, and may change this gap markedly.", "The remaining notes are on the crystal's structure and ground state.", "Nearly all the compounds of Am from which the hull is built are copies of like elements' compounds, so a missing competing phase is likelier than usual.", "A partly filled 5f shell has several states in r²SCAN, and a calculation can end in one that is up to 0.1 eV per atom above the lowest, with another gap and another ranking of the magnetic orders. In our tests against measurement, r²SCAN bound trivalent americium too weakly, by about 0.8 eV for each Am atom, and tetravalent by 0.4. So it can make americium divalent where it really isn't.", "r²SCAN puts the filled 5f levels of americium too high and the empty ones too low, so the real gap may be much wider than r²SCAN's, as it was by 1.5 to 2 eV in our tests of three dioxides.", "r²SCAN can choose the wrong magnetic order, or give one to a crystal that really has none."], "caution": "The crystal's structure or ground state is in some doubt; see the notes after the results.", "values": {"band_gap_eV": 2.54, "gap_type": "indirect", "least_direct_gap_eV": 2.58, "band_gap_with_spin_orbit_eV": null}, "structure": {"cell": {"a": 9.749, "b": 6.609, "c": 6.957}, "sites": [["Na", "8e", 0.1822, 0, 0], ["Am", "4c", 0, 0.3559, 0.25], ["B", "4c", 0, 0.7985, 0.25], ["O", "4c", 0, 0.005, 0.25], ["O", "8f", 0, 0.3112, 0.5824], ["O", "8g", 0.1924, 0.3423, 0.25]], "relaxed_in": "r²SCAN", "starting_structure": "a guess, made by putting other elements into another crystal's structure, with its cell estimated from like compounds, by learned potentials and a fit to DFT's volumes"}, "ground_state": {"method": "r²SCAN", "program": "our DFT code", "energy_above_hull_meV_per_atom": 5, "band_gap_eV": 0.56, "band_gap_with_spin_orbit_eV": 0.52, "magnetic_order": "antiferromagnetic"}, "notes_on_the_results": {"notes": ["HSE06 with spin–orbit coupling isn't set up here for magnets. The change that the coupling makes in r²SCAN would leave a gap of 2.50 eV, but what it does to this partly filled shell there needn't hold in HSE06.", "The remaining notes are on the crystal's structure and ground state.", "The ground state's moments on americium are the spins alone, without the orbital moments that spin–orbit coupling brings. The real moments on americium, and their order, may be quite different, or they may vanish.", "In its magnetic order, a distortion shifts atoms by up to 0.05 Å, which is averaged out in the structure that is given.", "The ground state's band edges weren't searched for again with spin–orbit coupling, so its gap with that may be too wide."]}, "run_times": {"this_property": ["Our DFT code, HSE06 single point with band energies, 2 runs (36 atoms, 30 k-points, bands at 6 k-points, spin-polarised): 9.7 to 11 min each on 32 vCPUs (Intel Xeon).", "Our DFT code, PBEsol+U single point, 2 runs (36 atoms, 9 k-points, spin-polarised): 21 to 38 s each on 4 vCPUs (Intel Xeon).", "Our DFT code, PBEsol+U search for the lowest filling of the orbitals (36 atoms, 9 k-points, spin-polarised, light settings): 2.2 min on 4 vCPUs (Intel Xeon).", "Together these used 11 vCPU-hours."]}}